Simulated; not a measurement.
{"formula": "MgZnTe2", "space_group": "I-42d", "property": "orbital make-up of the electronic states", "method": {"name": "r²SCAN+rVV10, with Löwdin's projections of the states", "program": "our DFT code", "known_error": "In our tests on 61 crystals, our DFT code and VASP agreed within 0.05 eV on a centre and 1 point on a share nine times in ten, but another choice of orbitals often changes a share by 10 to 60% of itself, and typically moves a centre by 0.1 eV, or by 0.3 for an early metal's d and 0.7 for a metal's p."}, "notes": ["Our DFT code projects the states on free atoms' orbitals, made orthogonal by Löwdin's method, and our own script averages over energy, so counts and shares are approximate.", "A shell's centre is the mean energy of the middle 80% of its filled states, over all its element's atoms, and its marks are the means around their 10% and 90% points. Its count includes its share of the bonds, so a formally empty shell has one too.", "In our tests against measurement (in arXiv:1505.05245 and arXiv:2007.11150), r²SCAN put the d states of Zn and Cd 1.6 to 3.2 eV too high.", "Energies are from the valence-band top, and states are counted down to −17 eV. A shell may have gaps between its marks, so its centre is a mean and needn't be a level. Weight in a distant band can pull a mark far out, and the centre too.", "The shares of the highest filled and the lowest empty state are means over any states that are degenerate with them. Those within 0.3 eV can differ, since a flatter band nearby can outweigh that state.", "These states are calculated without spin–orbit coupling, which would split Te 5p.", "The remaining notes are on the crystal's structure and ground state.", "The gap in r²SCAN+rVV10 is typically 20 to 30% too narrow, by our tests.", "With spin–orbit coupling a gap in r²SCAN+rVV10 is usually too narrow, so it needn't be nearer the real one than the gap without."], "caution": "Some of these results are doubtful; see the notes after them.", "values": {"filled_shells": {"Zn 3d": {"electrons_per_atom": 10.0, "centre_eV": -6.5, "lower_mark_eV": -6.6, "upper_mark_eV": -6.4}, "Te 5s": {"electrons_per_atom": 1.9, "centre_eV": -10.55, "lower_mark_eV": -11.0, "upper_mark_eV": -8.6}, "Te 5p": {"electrons_per_atom": 5.2, "centre_eV": -1.89, "lower_mark_eV": -4.0, "upper_mark_eV": -0.6}}, "shares_within_0.3_eV_of_the_valence_band_top_percent": {"Te 5p": 94, "Zn 3d": 2, "the rest": 3}, "shares_within_0.3_eV_of_the_conduction_band_bottom_percent": {"Te 5s": 28, "Te 5p": 8, "the rest": 64}, "shares_of_the_highest_filled_state_percent": {"Te 5p": 95, "Zn 3d": 3, "the rest": 2}, "shares_of_the_lowest_empty_state_percent": {"Te 5s": 31, "Te 5p": 2, "the rest": 67}}, "structure": {"cell": {"a": 6.288, "c": 12.424}, "sites": [["Mg", "4a", 0, 0, 0], ["Zn", "4b", 0, 0, 0.5], ["Te", "8d", 0.2686, 0.25, 0.125]], "relaxed_in": "r²SCAN+rVV10", "starting_structure": "a calculated one from the Alexandria database"}, "ground_state": {"method": "r²SCAN+rVV10", "program": "our DFT code", "energy_above_hull_meV_per_atom": 16, "magnetic_order": "none"}, "notes_on_the_results": {"notes": ["The rest of the states lies in shells that aren't named, such as most elements' outer s, or in no orbital, as between the atoms. At the conduction-band bottom it is so large that the named shells are a poor description. Most metals' empty p shells aren't projected on, so their neighbours' counts and shares take in part of that weight."]}, "run_times": {"this_property": ["Our DFT code, r²SCAN+rVV10 single point with density of states (8 atoms, 5×5×5 k-mesh, 10×10×10 k-mesh for the density of states): 30 s on 16 vCPUs (Intel Xeon)."]}}